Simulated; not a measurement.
{"formula": "CrCo2Pd6", "space_group": "Fmmm", "property": "magnetic ground state among collinear orders", "method": {"name": "r²SCAN", "program": "dft", "known_error": "On metals of V to Ni other than oxides and halides in our tests, it told rightly whether a magnet has a net moment or is an antiferromagnet in 82 of 96, made strong magnets' net moments 14% too large on average, and gave moments to 13 of 22 that have no magnetic order. Its competing phases and elements may have used any of our builds. Put on one zero, their energies agreed within 0.13 meV per atom in nine of ten, but about one magnetic run in fifty ended in another state."}, "notes": ["The moments are spins alone, and a site's is that within a sphere whose radius is about 0.4 of its atom's shortest bond.", "A label such as Pd1 counts that element's sites, in the structure's order.", "Moments that are too large can reverse the polarisation's sign, as they do in iron.", "r²SCAN puts the magnetic metals Cr, Fe and Co too low in energy beside many of their compounds, so one that has been made can seem unstable, most of all where that element is among its competing phases.", "In our tests r²SCAN made most magnetic metals' net moments too large, a few by over half. A weak moment can be several times too large, and even a large one may not be real."], "caution": "Some of these results are doubtful; see the notes after them.", "structure": {"cell": {"a": 3.872, "b": 11.254, "c": 11.66}, "sites": [["Cr", "4a", 0, 0, 0], ["Co", "8i", 0, 0, 0.3305], ["Pd", "8h", 0, 0.3411, 0], ["Pd", "16m", 0, 0.1581, 0.1675]], "relaxed_in": "r²SCAN", "starting_structure": "a calculated one from the Alexandria database"}, "values": {"magnetic_order": "ferrimagnetic", "kind_of_order_is_decided_in_this_method": true, "net_moment_μB_per_formula_unit": 1.84, "magnetisation_T": 0.17, "site_moments_μB": {"Cr": -3.14, "Co": 2.23, "Pd1": 0.13, "Pd2": 0.18}, "spin_polarisation_at_fermi_level_percent": -53, "list_of_orders": [{"order": "the ground state's order (spins opposed in none of the Co–Co pairs at 2.64 Å, all of the Co–Cr pairs at 2.77 Å and none of the Co–Co pairs at 5.98 Å)", "energy_meV_per_magnetic_atom": -92}, {"order": "spins opposed in none of the Co–Co pairs at 2.64 Å, all of the Co–Cr pairs at 2.77 Å and all of the Co–Co pairs at 5.98 Å", "energy_meV_per_magnetic_atom": -37}, {"order": "spins opposed in none of the Co–Co pairs at 2.64 Å, none of the Co–Cr pairs at 2.77 Å and all of the Co–Co pairs at 5.98 Å", "energy_meV_per_magnetic_atom": -27}, {"order": "spins opposed in all of the Co–Co pairs at 2.64 Å, all of the Co–Cr pairs at 2.77 Å and none of the Co–Co pairs at 5.98 Å", "energy_meV_per_magnetic_atom": -10.3}, {"order": "parallel spins", "energy_meV_per_magnetic_atom": 0}]}, "ground_state": {"method": "r²SCAN", "program": "dft", "energy_above_hull_meV_per_atom": 16}, "notes_on_the_results": {"notes": ["By their coarse meshes of k-points, the list's energies can be several meV off.", "The polarisation is averaged over about 0.1 eV, and is negative since it favours the minority spin.", "Spins are parallel out to 2.70 Å, and opposed in all of the Co–Cr pairs at 2.77 Å and in all at 3.85 Å.", "This is the lowest state found from 12 collinear starts. The list's distances and energies, per Cr or Co atom, are from rougher runs with fewer k-points, on the structure relaxed from parallel spins. With the two compared states relaxed and with the full k-points, this state lies 94 meV per Cr or Co atom below parallel spins. The list leaves out further states, from −8.5 up."]}}